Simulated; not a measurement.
{"formula": "Sr(SeH)I", "space_group": "P6_3mc", "property": "refractive index and optical absorption", "method": {"name": "r²SCAN+rVV10 by independent particles, moved to HSE06's gap, without excitons, local fields, phonons or spin–orbit coupling", "program": "dft", "known_error": "In our tests on 54 crystals with direct gaps over 1.2 eV, it missed the refractive index measured below the gap by 3% on average, while Abbe numbers were about a quarter too high, and absorption near the edge was often only half the measured."}, "notes": ["If p, d or f levels of I form a band edge, spin–orbit coupling mixes them, which can brighten a weak or forbidden transition, though not one that parity forbids, and can shrink the spread between polarisations.", "The remaining notes are on the crystal's structure and ground state.", "The gap in r²SCAN+rVV10 is typically 20 to 30% too narrow, by our tests.", "With spin–orbit coupling a gap in r²SCAN+rVV10 is usually too narrow, so it needn't be nearer the real one than the gap without."], "caution": "Some of these results are doubtful; see the notes after them.", "values": {"refractive_index_at_long_wavelengths": 1.91, "electronic_permittivity": 3.63, "refractive_index_at_589_nm": 1.96, "refractive_index_at_589_nm_by_polarisation": {"across c": 1.96, "along c": 1.95}, "birefringence_at_long_wavelengths": 0.009, "birefringence_at_589_nm": 0.015, "abbe_number": 24, "onset_of_direct_absorption_at_1_per_μm_eV": 4.65, "onset_above_band_gap_eV": 0.28, "onset_of_direct_absorption_at_10_per_μm_eV": 5.35, "direct_absorption_at_589_nm_per_μm": 0, "efficiency_of_an_ideal_solar_cell_0.5_μm_thick_by_direct_absorption_percent": 0.0}, "structure": {"cell": {"a": 5.036, "c": 11.39}, "sites": [["Sr", "2b", "1/3", "2/3", 0], ["H", "2a", 0, 0, 0.2103], ["Se", "2a", 0, 0, 0.0822], ["I", "2b", "1/3", "2/3", 0.3324]], "relaxed_in": "r²SCAN+rVV10", "starting_structure": "a calculated one, made by putting other elements into a structure from the Materials Project or the Crystallography Open Database and relaxing it with the learned potential PET-OMat"}, "ground_state": {"method": "r²SCAN+rVV10", "program": "dft", "energy_above_hull_meV_per_atom": 35, "magnetic_order": "none"}, "notes_on_the_results": {"notes": ["Every transition is moved up by 0.63 eV, which makes the least direct gap 4.37 eV, as in HSE06. That is also its band gap.", "The transition across r²SCAN+rVV10's least direct gap, at M, is weak: its Kane energy 2|p|²/m is 0.01 eV, as a mean over polarisations (0.00 across c and 0.04 along c). The first transition at that point whose mean Kane energy is 1 eV or more lies 1.33 eV higher.", "Some polarisation reaches 1 per μm at 4.64 eV, and at 4.78 eV all of them do, a spread of 0.14 eV. By axis, it is first reached at 4.64 eV across c and 4.78 eV along c.", "Up to 11 eV, the mean ε₂, smoothed by 0.1 eV, has peaks of 8.1 at 6.5 eV, 5.9 at 7.3 eV and 3.0 at 10.2 eV.", "Spin–orbit coupling, which is left out, narrows the least direct gap by 0.10 eV, and may move the onsets by as much.", "The onsets share the error of HSE06's gap. In our tests on crystals other than halides to which it gave 4 to 6 eV, HSE06 missed 14 measured band gaps by 0.4 eV on average, nearly always too narrow, and 28 edges of absorption by as much, either way.", "The remaining notes are on the crystal's structure and ground state.", "The crystal's strongest bonds, judged by their lengths, formed layers before its relaxation, and now form a three-dimensional network."]}, "run_times": {"this_property": ["HSE06 single point with band energies (8 atoms, 32 k-points, bands at 2 k-points): 22 s on 16 vCPUs (AMD EPYC).", "r²SCAN+rVV10 single point with independent-particle optics (8 atoms, 108 k-points, 98 bands, k·p interpolation between the k-points): 74 s on 4 vCPUs (Intel Xeon).", "r²SCAN+rVV10 single point with independent-particle optics (8 atoms, 108 k-points, 1 k-point for the optics, 32 empty bands): 40 s on 4 vCPUs (Intel Xeon).", "Together these used 13 vCPU-minutes."]}}